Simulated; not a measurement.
{"formula": "SrIn2F6", "space_group": "C2/c", "property": "spin–orbit splittings at the band edges", "method": {"name": "r²SCAN with spin–orbit coupling", "program": "dft", "known_error": "In our tests on 11 semiconductors with no atom heavier than tellurium, r²SCAN's split-off energies were typically 5% under the measured ones (in Carrier and Wei, arXiv:cond-mat/0403409), while its gaps are usually too narrow, and its spin splittings have had only one test against measurement (Sakano et al., arXiv:1205.3005)."}, "notes": ["The bands, and so the gap, were made self-consistent with spin–orbit coupling, with no atom moved.", "The crystal has an inversion, which with time reversal keeps every level twofold, so no band's spins are split.", "Coordinates of k are in the reciprocal axes of the conventional cell.", "The remaining notes are on the crystal's structure and ground state.", "The gap of a halide in r²SCAN is typically 25 to 35% too narrow, by our tests."], "values": {"r²SCAN_gap_without_the_coupling_eV": 3.18, "r²SCAN_gap_with_the_coupling_eV": 3.18, "valence_top_at": "Γ", "conduction_bottom_at": "near k = (0.62, 0, 0)", "valence_spin_splitting_meV": 0, "valence_spin_splitting_coefficient_α_eV_Å": 0, "conduction_spin_splitting_meV": 0, "conduction_spin_splitting_coefficient_α_eV_Å": 0}, "structure": {"cell": {"a": 9.322, "b": 11.193, "c": 7.443, "beta": 109.47}, "sites": [["Sr", "4e", 0, 0.0627, 0.25], ["In", "8f", 0.1557, 0.4047, 0.3072], ["F", "8f", 0.1081, 0.0881, 0.595], ["F", "8f", 0.1841, 0.2214, 0.2917], ["F", "8f", 0.2118, 0.4879, 0.0733]], "relaxed_in": "r²SCAN", "starting_structure": "a calculated one from the Alexandria database"}, "ground_state": {"method": "r²SCAN", "program": "dft", "energy_above_hull_meV_per_atom": 91, "magnetic_order": "none"}, "notes_on_the_results": {"notes": ["Without the coupling, neither edge is a threefold level that lies clear of the other bands, so no split-off energy is given."]}, "run_times": {"this_property": ["r²SCAN+SOC single point with band energies (18 atoms, 24 k-points, with a search for the band edges over many further k-points): 19 s on 16 vCPUs (AMD EPYC)."]}}